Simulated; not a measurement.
{"formula": "Sb3TeS6", "space_group": "P2_1/m", "property": "Mössbauer parameters", "of": {"nucleus": "121Sb"}, "method": {"name": "r²SCAN+rVV10", "program": "dft", "known_error": "In our tests its isomer shifts missed 16 measured ones by 0.5 mm/s on average, and its quadrupole couplings missed 83 measured ones of various elements, three of them Sb's, by 10% in the median."}, "notes": ["The parameters are for atoms at rest. Velocities are for the γ ray of 37.13 keV. The coupling is eQVzz, for the ground level's tabulated quadrupole moment Q of −543 mb (Stone, IAEA, INDC(NDS)-0833, 2021). A site's number counts its element's sites in the structure's order.", "The isomer shift is against InSb, from the density at the nucleus by a straight line that is fitted to the measured shifts of 16 sites. In our tests that line put InSb itself at +0.47 mm/s, and not at zero. How well it ranks similar crystals hasn't been tested.", "Spin–orbit coupling is left out, which can move the gradients at and beside Sb and Te. In our tests it moved some heavy elements' by next to nothing, and Bi's in Bi₂Se₃ by over half."], "structure": {"cell": {"a": 12.329, "b": 4.098, "c": 11.532, "beta": 114.3}, "sites": [["Sb", "2e", 0.0634, 0.25, 0.3544], ["Sb", "2e", 0.4018, 0.25, 0.8579], ["Sb", "2e", 0.6397, 0.25, 0.5379], ["Te", "2e", 0.8431, 0.25, 0.016], ["S", "2e", 0.0443, 0.25, 0.8927], ["S", "2e", 0.2386, 0.25, 0.2982], ["S", "2e", 0.4353, 0.25, 0.0828], ["S", "2e", 0.4885, 0.25, 0.6277], ["S", "2e", 0.762, 0.25, 0.1745], ["S", "2e", 0.8737, 0.25, 0.4983]], "relaxed_in": "r²SCAN+rVV10", "starting_structure": "a calculated one from the Alexandria database"}, "values": {"sites": {"Sb1": {"isomer_shift_mm_per_s": -5.76, "quadrupole_coupling_mm_per_s": 8.15, "Vzz_1e21_V_per_m2": -18.6, "asymmetry": 0.07, "Vzz_axis": "at 43° to its shortest bond (to S)"}, "Sb2": {"isomer_shift_mm_per_s": -6.43, "quadrupole_coupling_mm_per_s": 10.27, "Vzz_1e21_V_per_m2": -23.4, "asymmetry": 0.13, "Vzz_axis": "towards a neighbouring S"}, "Sb3": {"isomer_shift_mm_per_s": -7.68, "quadrupole_coupling_mm_per_s": 7.09, "Vzz_1e21_V_per_m2": -16.2, "asymmetry": 0.13, "Vzz_axis": "towards a neighbouring S"}}, "mean_isomer_shift_mm_per_s": -6.62}, "ground_state": {"method": "r²SCAN+rVV10", "program": "dft", "energy_above_hull_meV_per_atom": 102, "magnetic_order": "none"}, "notes_on_the_results": {"notes": ["By Löwdin's projections, Sb1's valence shell holds 1.87 s and 2.40 p electrons, of which the p orbital along the axis of Vzz holds 0.91 electrons, and the two across it 0.74 each on average; Sb2's valence shell holds 1.87 s and 2.35 p electrons, of which the p orbital along the axis of Vzz holds 0.87 electrons, and the two across it 0.74 each on average; Sb3's valence shell holds 1.92 s and 2.29 p electrons, of which the p orbital along the axis of Vzz holds 0.81 electrons, and the two across it 0.74 each on average. These counts move charge from anions to cations, so they compare only between sites with like neighbours, and to about 0.03 electron. In our tests an imbalance of under 0.2 electron followed the gradient poorly. In a few test crystals an s electron was worth about −19 mm/s of shift, and a p electron +1."]}, "run_times": {"this_property": ["r²SCAN+rVV10 single point with electric field gradients, 2 runs (20 atoms): 21 s (168 k-points) and 27 s (390 k-points) on 16 vCPUs (AMD EPYC).", "r²SCAN+rVV10 single point (20 atoms, 168 k-points): 34 s on 16 vCPUs (Intel Xeon).", "Together these used 22 vCPU-minutes."]}}